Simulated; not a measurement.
{"what": "One Ar atom of 25 eV hits bare Cu(111), after adding 9.1 Cl per nm², along the normal, as an ion from a plasma would", "aimed_at": "a point 0.1 Å from the highest atom, which is Cl", "series": "Other records change one of the energy, the projectile, the angle, the aim and the surface.", "method": "Born–Oppenheimer dynamics on r²SCAN forces from plane-wave PAW DFT in VASP, at a cutoff of 400 eV, with the PAW files Cu, Cl_h and Ar_GW, the Γ point, Gaussian smearing of 0.2 eV and no dipole correction. Our script moved the atoms by velocity Verlet, with a varying time step. The slab was relaxed in r²SCAN, to forces of 0.04 eV/Å, and starts at rest, with no thermal or zero-point motion. The Ar arrives as a neutral atom with 25 eV far from the surface, and stands for an ion that has been neutralised on its way in. The atoms at the slab's back are on weak springs, with friction and a mass of at least 16 daltons, so that they take up the shock as a deep solid would. Atoms over 5.6 Å to the side of the first contact have a weaker friction, which takes up what would have spread sideways, unless the projectile has touched them or they're off their sites. Spin-polarised states are tried as atoms come loose, but only for H and for those with two or more unpaired electrons when free, and not always for fast ones, which can be taken out from 1 Å beyond a bond's length. If a trial's state is lower, and the atom or group that gains the moment is loose, that gets the difference back as motion, having been pulled back by too high a state. Otherwise the difference is lost. Whatever comes clear of the slab is taken out of the cell, and its energy is corrected for the rest of its way by calculating it and the slab apart. The run ends 60 fs after the last atom had 1 eV or was on its way out, or at a limit of time or steps. It goes on for up to 510 fs after the hardest collision while a halogen, or a projectile heavier than He, is driven in and most of the energy is potential, since it may then rebound. This one first stopped at 247 fs, and was continued in case a displaced atom had been slow only at its turning point. If a bond has changed, an atom other than H is over 2 Å from its place, or the slab has gained or lost an atom, it's then relaxed with its back held, which is a sudden quench.", "surface": "The slab was cut from the bulk crystal, with 5 atomic layers. The lowest 2 are held at the bulk's places. The modified layer is the lowest of 12,209 structures that a search on learned potentials tried, of which r²SCAN+rVV10 in our DFT code relaxed and ranked the best. It needn't be the form that a plasma leaves. For this impact it was repeated sideways, to 3 times the area. The cell is Cu₁₈₀Cl₁₈, over 198 Å², and 10.1 Å thick. Here only 36 atoms count as its back, and the rest are free. Before the impact, as judged by distance, 18 of the cell's 18 Cl atoms are already bonded to the host.", "known_errors": "This is one trajectory, and no yield or mean. The first collision changes smoothly with the aim and the energy, but what leaves and what damage stays can change wholly with a shift of a few tenths of an Å, as a real surface's vibrations would bring. The surface is undamaged, where one under a plasma is soon disordered. The electrons stay in their ground state, so an ion's neutralisation energy and any heating of the electrons are left out. The usual cells' sizes and frictions were tested with the learned potential NEP89 and a ZBL repulsion, on 780 impacts of Ar at 25 to 75 eV on 13 surfaces, against cells of about 800 to 1,500 atoms, which for the amorphous ones were wider but no deeper. The projectile's fate was the same in 97%, and the energy that it kept differed by a mean 0.4% of the impact's. Where either cell lost an atom off its top, both lost as many in about 70%. The counts of broken bonds differed by 28% of their mean. This sort of impact hasn't been checked against measurements.", "depths": "Depths count down from the host's top, which is the highest atom of its own elements in the slab at rest, outside any loose molecule, and are negative above that. Bonds are judged by distance.", "first_atoms_near_the_line_of_flight_in_r²SCAN": [{"atom": "Cl", "depth_Å": -1.57, "off_the_line_by_Å": 0.11, "bonded_to": "3 Cu", "its_shortest_bond_Å": 2.21, "Bader_charge_e": -0.49}, {"atom": "Cu", "depth_Å": 0.41, "off_the_line_by_Å": 1.1, "bonded_to": "9 Cu and 1 Cl", "its_shortest_bond_Å": 2.21, "Bader_charge_e": 0.19}, {"atom": "Cu", "depth_Å": 0.23, "off_the_line_by_Å": 1.54, "bonded_to": "9 Cu and 2 Cl", "its_shortest_bond_Å": 2.41, "Bader_charge_e": 0.28}, {"atom": "Cu", "depth_Å": 0.0, "off_the_line_by_Å": 1.89, "bonded_to": "9 Cu and 3 Cl", "its_shortest_bond_Å": 2.49, "Bader_charge_e": 0.36}], "outcome_in_r²SCAN": "The Ar is reflected, and keeps 0.79 eV (3.1% of its energy). Nothing else leaves within 537 fs. Once relaxed, atoms of the slab that have moved by over 1 Å: 5 Cu and 9 Cl (the deepest began 0.4 Å beneath the host's top), of which 1 took a like atom's place. The furthest move is 4.33 Å. Bonds between its remaining atoms that are broken: 32 Cu–Cu and 17 Cu–Cl. New ones: 14 Cu–Cl and 8 Cu–Cu (2.14 to 2.87 Å).", "the_trajectory_in_r²SCAN": {"fs": 537, "steps": 143, "the_projectile's_greatest_depth_Å": -2.6, "its_closest_approaches_Å": {"Cl": 1.56, "Cu": 3.23}, "what_came_clear": [{"what": "Ar", "through": "the top", "clear_after_fs": 153, "kinetic_energy_far_away_eV": 0.79, "degrees_from_the_normal": 13, "turned_by_degrees": 167, "cost_of_the_rest_of_its_way_when_taken_out_eV": 0.03}], "greatest_kinetic_energy_of_one_of_the_slab's_atoms_eV": {"Cu": {"in_the_trajectory": 10.38, "from_a_head-on_collision_of_two_free_atoms": 23.7}, "Cl": {"in_the_trajectory": 11.8, "from_a_head-on_collision_of_two_free_atoms": 24.91}}, "where_the_energy_is_at_the_end_eV": {"the_motion_of_all_that_left": 0.79, "the_motion_of_all_that_stayed": 4.18, "potential_energy": 6.64, "taken_up_by_friction": 13.93, "lost_in_changes_of_electronic_state": -0.04, "lost_by_the_total's_error": -0.49}, "some_steps": {"columns": ["fs", "the projectile's depth, Å", "its kinetic energy, eV", "its nearest atom, Å", "the slab's kinetic energy, eV", "the potential energy, eV"], "rows": [[1.2, -5.24, 25.01, "Cl 3.68", 0.0, -0.01], [7.1, -4.59, 24.91, "Cl 3.03", 0.0, 0.08], [13.1, -3.94, 23.87, "Cl 2.39", 0.02, 1.1], [19.4, -3.3, 17.64, "Cl 1.80", 0.62, 6.72], [26.0, -2.82, 5.29, "Cl 1.56", 6.45, 13.32], [33.1, -2.62, 0.33, "Cl 1.90", 12.13, 12.49], [72.8, -3.09, 0.73, "Cl 3.22", 13.63, 10.75], [103.8, -3.67, 0.82, "Cl 3.52", 10.89, 13.21], [134.9, -4.27, 0.82, "Cl 3.89", 8.04, 14.76], [175.1, null, null, null, 7.88, 12.29], [536.8, null, null, null, 4.18, 6.64]]}}, "the_hardest_collision": {"about": "The step with the greatest force on the projectile, before anything had left. Its potential energy counts from the slab at rest and the projectile far away, and is a single point in each method on r²SCAN's structures. ", "fs": 26.0, "depth_Å": -2.82, "nearest_atom": "Cl", "distance_Å": 1.56, "r²SCAN_force_eV_per_Å": 31.5, "the_projectile's_kinetic_energy_eV": 5.29, "potential_energy_eV": {"r²SCAN": 13.32, "r²SCAN+rVV10": 13.14, "PBEsol": 12.54, "RPBE": 13.72}, "the_methods'_spread": "1.18 eV, which is 5% of the impact's energy"}, "afterwards": {"about": "The slab was relaxed in r²SCAN to forces of 0.07 eV/Å, which can leave a few tenths of an eV of strain. The lasting energy is that of this slab, and of each atom or group that was taken out, relaxed and at rest, over the untouched slab's and the free projectile's. The other methods' are single points on r²SCAN's structures. One k-point couples the damage to its periodic images, so each method's value includes -0.10 eV, by which a shifted 2×2 mesh changes r²SCAN's on the same structures.", "methods_on_its_sign": "they disagree", "starting_places_with_no_like_atom_within_1_Å": "4 Cu and 9 Cl", "the_furthest_moves_of_over_1_Å": ["Cl from -2.57 -2.20 1.55 to -1.23 0.51 4.66", "Cu from -3.23 -1.45 -0.42 to -0.92 -0.58 2.84", "Cu from 1.15 3.54 -0.07 to -0.05 1.93 3.43", "Cu from 3.39 2.27 -0.42 to 2.49 1.00 2.94", "Cl from -5.67 -1.13 1.57 to -2.91 -0.23 1.49", "Cl from 2.40 2.08 1.54 to 1.93 2.61 4.20", "Cu from -1.08 -0.23 -0.41 to -3.19 -1.47 -0.39", "Cl from 4.87 4.24 1.57 to 4.91 2.39 1.42", "Cu from 1.16 1.02 -0.23 to 1.97 2.41 -0.42", "Cl from -0.10 -0.03 1.57 to 0.69 0.74 0.64"]}, "starting_structure": {"about": "36 atoms at and beneath the first contact, relaxed in r²SCAN. All places are in Cartesian Å, with x and y from the aim, and z from the host's top. The line of flight crosses x = y = 0 at z = 1.57.", "cell": [[13.081, 7.553, 0.0], [-13.081, 7.553, 0.0], [0.0, 0.0, 24.1]], "atoms": ["Cl 0.51 -3.32 1.57", "Cl -0.10 -0.03 1.57", "Cl 3.05 -1.13 1.56", "Cl 2.40 2.08 1.54", "Cl -2.57 -2.20 1.55", "Cl -0.74 3.19 1.54", "Cu 1.15 -1.50 0.00", "Cu 1.15 3.54 -0.07", "Cu -3.21 -4.01 -0.08", "Cu -1.03 -2.75 -0.22", "Cu 1.16 1.02 -0.23", "Cu 3.32 -2.76 -0.23", "Cu -1.04 4.80 -0.23", "Cu -1.08 -0.23 -0.41", "Cu 1.16 -4.05 -0.41", "Cu 3.37 -0.21 -0.42", "Cu -3.20 3.50 -0.41", "Cu -1.07 2.24 -0.42", "Cu -3.23 -1.45 -0.42", "Cu 3.39 2.27 -0.42", "Cu -3.22 1.02 -0.50", "Cu 0.40 -2.71 -2.32", "Cu 0.46 -0.23 -2.32", "Cu 2.58 -1.52 -2.32", "Cu 0.46 2.28 -2.35", "Cu -1.78 -3.97 -2.34", "Cu 2.58 3.58 -2.34", "Cu -1.76 -1.49 -2.41", "Cu 2.60 1.03 -2.41", "Cu -1.75 3.54 -2.41", "Cu -1.74 1.02 -2.45", "Cu -3.95 -0.26 -2.46", "Cu -0.29 -1.47 -4.43", "Cu 1.89 -0.24 -4.43", "Cu -0.28 1.03 -4.44", "Cu -2.49 -0.23 -4.48"]}, "run_times": ["r²SCAN relaxation in VASP (198 atoms): 5,677 s on 32 vCPUs (Intel Xeon).", "single points of a free atom or molecule in VASP, in several spin states (r²SCAN) (1 atoms): 32 s on 16 vCPUs (AMD EPYC).", "a leg of a r²SCAN trajectory in VASP, 6 runs (199 atoms): 6,340 to 12,382 s each on 32 vCPUs (AMD EPYC, Intel Xeon).", "r²SCAN relaxation in VASP, after an impact, 5 runs (198 atoms): 1,414 to 15,712 s each on 32 vCPUs (AMD EPYC, Intel Xeon).", "single points in VASP (r²SCAN, r²SCAN+rVV10, PBEsol, RPBE), 3 runs (198 to 199 atoms): 2,512 to 6,306 s each on 32 vCPUs (AMD EPYC, Intel Xeon).", "single points of a free atom or molecule in VASP, in several spin states (r²SCAN, r²SCAN+rVV10, PBEsol, RPBE) (1 atoms): 54 s on 16 vCPUs (AMD EPYC).", "single point in VASP (r²SCAN), 2 runs (198 atoms): 4,642 to 5,721 s each on 32 vCPUs (AMD EPYC, Intel Xeon).", "r²SCAN single point in VASP, with Bader's charges by critic2 (198 atoms): 3,346 s on 32 vCPUs (AMD EPYC)."]}